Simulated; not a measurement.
{"step": "Si3H8* → SiH3SiH2* + SiH3*", "covered_by": "Cl*, 14 in the cell, or 10.3 a nm²", "face": "C54-TiSi₂(111)", "about": "Part of a network of reactions for the thermal atomic layer deposition of TiSi2 on itself. The slab was cut from the crystal at rev-vdW-DF2's lattice (a = 4.805, b = 8.267, c = 8.541 Å), and is 6.9 Å thick, with its lowest 42% of atoms held and Si outermost. In rev-vdW-DF2 it had the lowest surface energy of 26 endings of 9 low-index faces that aren't polar, each in its smallest cell, at chemical potentials midway between those of the film's equilibria with its two neighbouring solids. In rev-vdW-DF2's tests of this slab with Cl, CO and an adatom, a finer k-mesh than the energies' moved an energy of adsorption by up to 0.01 eV (1.1%), a wider cell (where the site was the same) by 0.006 eV (0.5%), and more held layers by 0.04 eV (3.5%), where the percentages are of those energies' mean size. The film is taken to be this form of the crystal, though it may grow in another, or be amorphous.", "method": "Plane-wave PAW DFT in our DFT code. rev-vdW-DF2 made the structures and vibrations, from starts that learned potentials proposed, and r²SCAN+rVV10, optB88-vdW and RPBE are single points on those structures. optB88-vdW is close kin to rev-vdW-DF2, so their agreement shows little. RPBE has no dispersion, so it binds large fragments too weakly, to the slab and to each other. A star marks what is adsorbed. Energies are electronic, with no zero-point energy unless they say so. PET-MAD ran with D3 dispersion. The slab is Ti24Si48, with its lowest 30 atoms held, in a cell of 1.36 nm² by 27.5 Å, with a dipole correction. Its k-mesh is 2×2 shifted for structures and 3×3 for energies, which are extrapolated from a Gaussian smearing of 0.2 eV. Each energy had a search for lower electronic states. rev-vdW-DF2's also tested for a magnet, and the other methods have spin only where it found one. In a bond or a structure the slab's atoms are marked (s) and the layer's (l), and z is from the slab's highest atom under the layer alone. Atoms count as bonded within 1.22 times the sum of their covalent radii plus 0.1 Å, and hollows of different stacking aren't told apart. Wavenumbers are with the slab held still, so by the reduced mass the stretch of a bond to one of its atoms is too low, by up to about half where that atom is much the lighter. The layer is held still too, so the stretch of a heavy atom's bond to one of its light atoms can be several times too low. The layer's copies are spectators, and whatever the equation names is added to them. Every structure has that same count, which stay whole on the slab but are arranged anew, and its energy is taken against the layer alone, as its own search arranged it, which needn't be the lowest way. What is added can squeeze the spectators into the rest of a small cell, which can cost more than on a wide face at this coverage. Only a metal atom that is added, bare or in a complex, may bond to spectators, and not if one of its ligands is their like. Any other bond to one counts as another species, and so as another step. Whether such a layer would form, or last at a process's temperature, isn't tested here. Each reactant and product is at its lowest found, in a cell of its own with the whole layer. But Si3H8* was sought by landing the free molecule, so a lower form may lie behind a barrier. A path may pass through such a form, and the values still count from the given one.", "the_layer_alone_in_rev-vdW-DF2": {"copies_by_their_bonds": {"Cl to 1 Si and 1 Ti": 6, "Cl to 1 Si": 6, "Cl to 1 Si and 2 Ti": 2}, "it_rebuilds_the_face": "It moves atoms of the slab by up to about 1.6 Å."}, "search": "The learned potential PET-MAD began 36 scans and 80 guesses with the bonds half made, tried tops in 64 further arrangements of the spectators, and refined the lowest. DFT tried 2 of its lowest paths, and a lower one may exist. Moves between sites, of the spectators too, are taken to be faster than the step.", "known_errors": ["Against 15 barriers of small molecules on Ru, Rh, Ir and NiAl, derived from measurements (three are those of functionals that match molecular beams, one of them RPBE), the mean absolute error was 0.41 eV (46% of the mean size) in rev-vdW-DF2, 0.50 (55%) in r²SCAN+rVV10, 0.35 (39%) in optB88-vdW and 0.16 (18%) in RPBE. On average rev-vdW-DF2 put the 7 from the gas 0.56 eV (77%) too low, the 5 splittings on the surface 0.29 eV (31%) too low and the 3 recombinations 0.28 eV (22%) too high. In rev-vdW-DF2, 29 differences between them of over 0.2 eV (0.87 on average) were 58% off, and 86% had the right sign. So rev-vdW-DF2 missed our pass mark (0.2 eV and 25%, with differences under 50% off and 85% right in sign). RPBE met it. Trends between faces are barely tested. No measured case had a halogen, a precursor or a large ligand, or was on Mo or a silicide.", "That check is of clean faces. Among spectators only two values were checked, water's binding among O on Ru and CO's barrier to burning among O on Rh (with 0.44 of a layer, against the measured 0.5), and the mean absolute error was 0.18 eV (20% of the mean size) in rev-vdW-DF2, 0.33 (37%) in r²SCAN+rVV10, 0.18 (21%) in optB88-vdW and 0.27 (30%) in RPBE. These are too few for a pass.", "A lower arrangement may exist. A fragment that is no step's reactant has seldom had such a start.", "Of 161 random states and tops on covered faces, a search twice as long from another seed found one lower by over 0.1 eV for 29 (18%), by 1.12 eV at most, and only a higher one for 25. It found one for 1 of the 2 that had none.", "In 14 random cases with no spin in the narrower cells, VASP's r²SCAN+rVV10 gave the saddles' heights over their two ends within 0.008 eV of this program's on average (1.0% of their mean size), and 0.04 eV at worst."], "outcome": "The top is a saddle that was converged on DFT's forces, with a negative curvature along its mode. DFT relaxations from its two sides gave the structures before and after it. Those could stop at 0.05 eV/Å, so either may be a shelf and no true minimum.", "top_above_the_reactants_eV": {"covered": {"r²SCAN+rVV10": 2.65, "optB88-vdW": 2.36, "RPBE": 3.41}, "clean": {"rev-vdW-DF2": 0.29, "r²SCAN+rVV10": 0.34, "optB88-vdW": 0.31, "RPBE": 0.31}}, "top_above_the_free_molecule_eV": {"covered": {"r²SCAN+rVV10": 2.31, "optB88-vdW": 1.86, "RPBE": 3.6, "signs": "agree"}, "clean": {"rev-vdW-DF2": -0.51, "r²SCAN+rVV10": -0.48, "optB88-vdW": -0.39, "RPBE": 0.73}}, "top_above_the_products_eV": {"covered": {"r²SCAN+rVV10": 2.42, "optB88-vdW": 2.11, "RPBE": 1.84}, "clean": {"rev-vdW-DF2": 0.59, "r²SCAN+rVV10": 0.66, "optB88-vdW": 0.63, "RPBE": 0.79}}, "reaction_energy_eV": {"covered": {"rev-vdW-DF2": 0.2, "r²SCAN+rVV10": 0.23, "optB88-vdW": 0.25, "RPBE": 1.57, "range": "1.37 eV, 244% of their mean size (0.05 eV without RPBE)", "signs": "agree"}, "clean": {"rev-vdW-DF2": -0.29, "r²SCAN+rVV10": -0.32, "optB88-vdW": -0.32, "RPBE": -0.48}}, "rise_of_the_top_from_the_clean_face_eV": {"r²SCAN+rVV10": 2.79, "optB88-vdW": 2.25, "RPBE": 2.87, "signs": "agree"}, "rates": {"about": "By transition-state theory, at kT/h over the highest in free energy of the top and the two sides, with no tunnelling, diffusion or count of equivalent paths. Where two fragments meet, a constant is per site, and is to be multiplied by both coverages. The adsorbate's atoms vibrate harmonically on a rigid slab, with imaginary modes and those under 50 cm⁻¹ raised to that, which understates the entropy of what is loosely bound. They leave out the layer's own vibrations and the entropy of its arrangements.", "°C": [200, 300, 400], "forward": {"rev-vdW-DF2_zero_point_change_to_the_top_eV": 0.03, "rev-vdW-DF2_prefactor_over_the_top_at_300_°C_per_s": "2.7e+10", "log10_rate_constant_per_s": {"rev-vdW-DF2": [-13.6, -9.5, -6.5], "r²SCAN+rVV10": [-18.0, -13.1, -9.6], "optB88-vdW": [-15.0, -10.6, -7.5], "RPBE": [-26.2, -19.8, -15.4], "range": [12.6, 10.3, 8.9], "range_without_RPBE": [4.4, 3.6, 3.1]}}, "backward": {"rev-vdW-DF2_zero_point_change_to_the_top_eV": 0.0, "rev-vdW-DF2_prefactor_over_the_top_at_300_°C_per_s": "1.2e+12", "log10_rate_constant_per_s": {"rev-vdW-DF2": [-9.6, -5.8, -3.1], "r²SCAN+rVV10": [-13.7, -9.2, -6.1], "optB88-vdW": [-10.4, -6.5, -3.7], "RPBE": [-7.6, -4.1, -1.7], "range": [6.1, 5.1, 4.4], "range_without_RPBE": [4.1, 3.4, 3.0]}}, "from_the_gas": {"about": "Of an ideal gas that is trapped at every collision, and then either leaves or takes this step, on 15 sites a nm². It assumes a free way to where the path begins, which may be a ready hole in the layer, so the real chance may be orders of magnitude lower.", "collisions_per_site_and_s_at_10_Pa": [8400.0, 7600.0, 7000.0], "log10_chance_per_collision_if_the_way_in_is_free": {"rev-vdW-DF2": [-26.6, -22.9, -20.3], "r²SCAN+rVV10": [-31.2, -26.7, -23.5], "optB88-vdW": [-26.5, -22.8, -20.2], "RPBE": [-45.0, -38.1, -33.2], "range": [18.5, 15.3, 13.0], "range_without_RPBE": [4.7, 3.9, 3.3]}}}, "in_rev-vdW-DF2": {"apart": {"Si3H8*": "it lies clear of the slab", "SiH3SiH2*": "Si to 1 Si", "SiH3*": "Si to 1 Si"}, "along_the_path": {"before": {"eV_against_the_top_on_the_structures_mesh": -1.98, "parting_Si1–Si5_Å": 2.36, "bonded": "it lies clear of the slab"}, "top": {"eV_against_the_top_on_the_structures_mesh": 0.0, "parting_Si1–Si5_Å": 2.8, "bonded": "Si to 1 Si (×2)"}, "after": {"eV_against_the_top_on_the_structures_mesh": -0.98, "parting_Si1–Si5_Å": 3.51, "bonded": "Si to 1 Si (×2)"}}, "at_the_top": {"bonds_to_the_slab_Å": {"Si1–Si(s)": [2.64], "Si5–Si(s)": [2.59]}, "own_bonds_Å": {"Si1–H2": 1.48, "Si1–H3": 1.5, "Si1–H4": 1.49, "Si1–Si5": 2.8, "Si5–H6": 1.5, "Si5–H7": 1.49, "Si5–Si8": 2.36, "Si8–H9": 1.5, "Si8–H10": 1.49, "Si8–H11": 1.49}, "bader_charge_e": 0.29, "bader_charges_e": {"Si1": 1.98, "Si5": 1.3}, "work_function_eV": {"the_layer_alone": 5.31, "with_it": 4.98}, "wavenumbers_cm-1": "5 58 79 111 132 149 164 170 225 377 403 425 451 476 502 508 667 671 812 836 891 905 914 924 929 2124 2131 2138 2161 2169 2170 2183 2226", "to_the_nearest_spectators_Å": ["H2–Cl(l) 2.56", "H2–Cl(l) 2.70", "Si1–Cl(l) 3.16"]}}, "notes": ["Si3H8* is bound differently on the clean face (Si to 1 Si and 1 Ti; H to 1 Si and 1 Ti; H to 1 Ti), so the two faces' values are of unlike states.", "In RPBE the reactant lies above the free molecule at this structure, so barriers and rates from that state mean little there."], "doubts": ["Some of these results are doubtful; see the notes after them."], "notes_on_the_results": {"doubts": ["Si3H8*, with the layer, moves an atom of the slab by about 2.13 Å, so it doesn't simply lie on the face as that was cut.", "In rev-vdW-DF2 1 of 4 starts of Si3H8* didn't stay as they were. The lowest of those moved an atom of the surface by 2.3 Å, 0.22 eV above the given state.", "On PET-MAD 18 of 56 starts of Si3H8* broke up, so it may split where it reaches the slab, as most of those starts put it in a ready hole in the layer. Its state is only the lowest that stayed whole.", "In rev-vdW-DF2 2 of 5 starts of Si3H8* on the clean face didn't stay as they were. The lowest of those became SiH3SiHSiH3* + H*, 0.03 eV above the given state, which may be short-lived.", "On PET-MAD 20 of 112 starts of Si3H8* on the clean face broke up, so it may split as it lands. Its state is only the lowest that stayed whole.", "SiH3SiH2*, with the layer, moves an atom of the slab by about 2.09 Å, so it doesn't simply lie on the face as that was cut.", "SiH3*, with the layer, moves an atom of the slab by about 2.11 Å, so it doesn't simply lie on the face as that was cut.", "On a rigid slab the saddle has no imaginary mode, so its lowest one is left out of the rates.", "The top, with the layer, moves an atom of the slab by about 1.93 Å, so it doesn't simply lie on the face as that was cut."]}, "run_times": ["a search for a fragment's layers with the learned potential PET-MAD (96 atoms): 2,036 s on 16 vCPUs (AMD EPYC).", "anneals by molecular dynamics, and relaxations with a learned potential, and not DFT (86 atoms): 77 s on one shared H100.", "relaxations with a learned potential, and not DFT (86 atoms): 2 s on one shared H100.", "rev-vdW-DF2 relaxation of a slab in our DFT code, 5 runs (86 atoms): 74 to 149 s each on 16 vCPUs (AMD EPYC).", "rev-vdW-DF2 single point on a slab in our DFT code, with a search for lower electronic states, 6 runs (86 to 97 atoms): 29 to 605 s each on 16 vCPUs (AMD EPYC, Intel Xeon).", "a search for a fragment's poses with the learned potential PET-MAD (83 atoms): 1,193 s on 16 vCPUs (AMD EPYC).", "a search for a step's saddles with the learned potential PET-MAD, 2 runs (83 to 97 atoms): 1,374 to 3,716 s each on 16 vCPUs (AMD EPYC).", "a search for a fragment's poses among spectators with the learned potential PET-MAD (97 atoms): 544 s on 16 vCPUs (AMD EPYC).", "rev-vdW-DF2 search for a saddle and its ends in our DFT code, with the learned potential PET-MAD choosing the steps (97 atoms): 2,201 s on 16 vCPUs (AMD EPYC).", "r²SCAN+rVV10 single point on a slab in our DFT code, with a search for lower electronic states, 3 runs (86 to 97 atoms): 132 to 451 s each on 16 vCPUs (AMD EPYC, Intel Xeon).", "optB88-vdW single point on a slab in our DFT code, with a search for lower electronic states, 3 runs (86 to 97 atoms): 48 to 160 s each on 16 vCPUs (AMD EPYC, Intel Xeon).", "RPBE single point on a slab in our DFT code, with a search for lower electronic states, 3 runs (86 to 97 atoms): 45 to 80 s each on 16 vCPUs (AMD EPYC, Intel Xeon).", "rev-vdW-DF2 force constants of an adsorbate by finite differences in our DFT code, 2 runs (97 atoms): 920 to 2,154 s each on 16 vCPUs (Intel Xeon)."]}